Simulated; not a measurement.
{"formula": "Cd2ZnSe2S", "space_group": "Cmc2_1", "property": "point defect", "of": {"defect": "F on Se's site"}, "method": {"name": "r²SCAN+rVV10 supercell at one k-point, searched from several starting structures in PBEsol, corrected for its size, and set against HSE06's band edges", "program": "VASP 6.6.1, with our DFT code for the band edges and the permittivity, and pydefect 0.10.1 for the correction"}, "notes": ["Charges from +1 to −1 were calculated, in a supercell of 48 atoms whose images lie 9.8 Å apart. There, at one mean-value k-point, away from Γ, VASP relaxed 13 defect structures with PBEsol, and then, with r²SCAN+rVV10, the best at each charge that the defect held. A relaxation stops, often at its first step in the second functional, once it is predicted to gain under 4 meV more in the first or 8 meV in the second, and that gain is counted. One that runs out of steps may have up to 50 meV left. The size correction (after Kumagai and Oba) uses a static permittivity of 9.2 to 9.8 by axis.", "Only the nearest neighbours are listed, so longer bonds may be left out.", "The remaining notes are on the crystal's structure and ground state.", "The gap in r²SCAN+rVV10 is typically 20 to 30% too narrow, by our tests."], "structure": {"cell": {"a": 12.505, "b": 7.166, "c": 6.708}, "sites": [["Cd", "8b", 0.1588, 0.1754, 0], ["Zn", "4a", 0, 0.3515, 0.4833], ["Se", "8b", 0.1557, 0.1793, 0.6059], ["S", "4a", 0, 0.3563, 0.1348]], "relaxed_in": "r²SCAN+rVV10", "starting_structure": "a calculated one from the Alexandria database"}, "values": {"host_band_gap_eV": 2.03, "stable_charges": [1, -1], "transition_levels": [{"charges": "+1/-1", "above_valence_band_eV": 1.62, "below_conduction_band_eV": 0.4}], "formation_energy_with_fermi_level_at_valence_band_top_eV": {"+1": -0.2, "0": 1.67, "-1": 3.04}, "formation_energy_with_fermi_level_in_mid_gap_eV": 0.81, "growth_for_these_energies": {"favours_the_defect": "most", "chemical_potentials_from_elements_at_0_K_eV": {"F": -3.79, "Se": -1.45}, "in_equilibrium_with": ["the phases into which the crystal would decompose, in its place", "elemental Cd", "solid CdSe from the Materials Project", "solid CdF₂ from the Materials Project"]}, "capture_of_a_carrier": {"charge_before": -1, "captures": "hole", "zero_phonon_line_eV": 1.37, "relaxation_energy_eV": 0.71, "mean_phonon_energy_meV": 17, "huang_rhys_factor": 42.7, "classical_barrier_to_nonradiative_capture_eV": 0.15, "emission_peak_if_radiative_eV": 0.66, "emission_width_at_300_K_eV": 0.46}}, "ground_state": {"method": "r²SCAN+rVV10", "program": "our DFT code", "energy_above_hull_meV_per_atom": 22, "magnetic_order": "none"}, "notes_on_the_results": {"notes": ["Aligned by the mean electrostatic potential, HSE06's valence-band top lies 0.32 eV below r²SCAN+rVV10's, and its conduction-band bottom 0.24 eV above r²SCAN+rVV10's, whose gap is 1.47 eV with the supercell's settings. Unless it is said below, a deep level stays put while those edges move, so its depth changes by that edge's shift.", "The level (+1/−1) takes more than one electron at once (negative U), and there the charge 0 lies 0.25 eV higher.", "At a charge of +1, it has 1 Zn at 2.08 Å and 2 Cd at 2.41 to 2.47 Å, where Se had 1 Zn at 2.45 Å and 3 Cd at 2.64 Å (of which 1 Cd is now 3.70 Å away), and lies 0.5 Å off the site. At a charge of −1, it has 1 Zn at 1.96 Å and 2 Cd at 2.45 to 2.48 Å, where Se had 1 Zn at 2.45 Å and 3 Cd at 2.64 Å (of which 1 Cd is now 3.19 Å away), and lies 1.2 Å off the site, and 3 Cd atoms have moved 0.6 to 0.8 Å towards the defect's site.", "These energies put the crystal 22 meV per atom above its competing phases of other formulas, which is within the functional's error, so it is taken as level with them, which narrows the chemical potentials' range or fixes them.", "At a charge of −1 the defect can capture a hole from the valence-band top, which frees 1.37 eV. The atoms then move, by 10.9 amu^½ Å in mass-weighted distance, and give 0.71 eV to phonons, so the emission peaks at 0.66 eV. Of that relaxation, 0.09 eV is the correction for the cell's size, mostly for the ions' polarisation beyond it. The motion and its forces are only those within the cell. By the forces that set off that motion, the phonons' mean energy is 17 meV, and so the Huang–Rhys factor is 43. That makes the band 0.26 eV wide at half its height in the cold, and 0.46 eV at 300 K. The two states' parabolas cross 0.15 eV up, which is the classical barrier to capture without light. Any error in HSE06's gap passes into these energies. This capture is at the level (0/−1), 1.37 eV above the valence-band top and 0.66 eV below the conduction-band bottom. That isn't among the levels above, since the state at a charge of 0 misses being stable by 0.25 eV where it comes nearest. In that state, with one unpaired electron and 37% of the atoms' spin on three Cd, it has 1 Zn at 2.07 Å and 3 Cd at 2.46 to 2.54 Å, where Se had 1 Zn at 2.45 Å and 3 Cd at 2.64 Å, and lies 0.4 Å off the site. Stiff modes rule the phonons' mean energy, so the Huang–Rhys factor is a lower bound. In our tests in GaN, this method's emission peaks were 0.15 to 0.9 eV too low.", "F₂ is taken as no richer than at 1000 K and 1 bar, and all else is at 0 K. With the Fermi level less than 0.20 eV above the valence-band top its energy is below zero, so it would form until it had pushed the Fermi level back."], "on_the_method": {"known_error": "Twenty donors' levels were 0.15 eV from measured ones on average, but the seven deeper than 0.1 eV were 0.4 off and the worst 1.4; formation energies were 0.5 eV off for Schottky and Frenkel pairs, nearly all in halides, and a like calculation of neutral oxygen vacancies was 0.8 eV off."}}, "run_times": {"this_property": ["Our DFT code, r²SCAN single point, 2 runs (12 atoms): 9 s (36 k-points) and 20 s (128 k-points) on 4 vCPUs (AMD EPYC).", "Our DFT code, r²SCAN single point with band energies, 3 runs (12 atoms, 36 k-points): from 10 s (bands at 4 k-points) to 27 s (bands at 57 k-points) on 4 vCPUs (AMD EPYC), summing to 47 s.", "Our DFT code, HSE06 single point (12 atoms, 36 k-points): 69 s on 16 vCPUs (AMD EPYC).", "Our DFT code, r²SCAN single point with band energies (12 atoms, 64 k-points, bands at 4 k-points): 20 s on 4 vCPUs (AMD EPYC).", "Our DFT code, r²SCAN DFPT Γ-point phonons, permittivity and Born charges with their ground state (12 atoms, 72 k-points, 6×6×6 k-mesh for the density and further k-points of its own for the field's response): 2.7 min on 16 vCPUs (AMD EPYC).", "pydefect, finite-size charge corrections, 13 runs: 2 to 4 s each on 4 vCPUs, summing to 33 s.", "Its runs, timed or not, include those on the perfect crystal, and any on an element, but not those behind its hull of competing phases."]}}